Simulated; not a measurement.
{"formula": "AcTcO4Br", "space_group": "C2/m", "property": "magnetic ground state among collinear orders", "method": {"name": "r²SCAN", "program": "dft", "known_error": "On insulators without a U in our tests, it told rightly whether a magnet has a net moment or is an antiferromagnet in 124 of 135, missed measured ordered moments by 0.4 μB on average, and gave an order to 9 of 22 that really have none."}, "notes": ["The moments are spins alone, and a site's is that within a sphere whose radius is about 0.4 of its atom's shortest bond. That holds only a third to three quarters of a 4d or 5d ion's spin.", "A label such as O3 counts that element's sites, in the structure's order.", "The values with spin–orbit coupling rest on a further run, with no atom moved and the spins started along c. All the others leave it out."], "caution": "Some of these results are doubtful; see the notes after them.", "structure": {"cell": {"a": 11.07, "b": 7.583, "c": 7.237, "beta": 102.49}, "sites": [["Ac", "4i", 0.2288, 0, 0.1264], ["Tc", "4i", 0.3704, 0, 0.7287], ["O", "4i", 0.2897, 0, 0.496], ["O", "4i", 0.4703, 0, 0.2231], ["O", "8j", 0.1843, 0.3262, 0.1384], ["Br", "4i", 0.0252, 0, 0.7526]], "relaxed_in": "r²SCAN", "starting_structure": "a calculated one from the Alexandria database"}, "values": {"magnetic_order": "antiferromagnetic", "kind_of_order_is_decided_in_this_method": false, "net_moment_μB_per_formula_unit": 0.0, "site_moments_μB": {"Tc": [0.41, -0.41], "O3": [0.09, -0.09]}, "with_spin_orbit": {"sizes_of_spin_moments_μB": {"Tc": 0.4}}, "without_it_on_the_same_k_points": {"sizes_of_spin_moments_μB": {"Tc": 0.41}}, "list_of_orders": [{"order": "the ground state's order (spins opposed in none of the Tc–Tc pairs at 4.33 Å, all at 4.83 Å and all at 5.35 Å)", "energy_meV_per_magnetic_atom": -0.5}, {"order": "parallel spins", "energy_meV_per_magnetic_atom": 0}, {"order": "spins opposed in all of the Tc–Tc pairs at 4.33 Å, all at 4.83 Å and none at 5.35 Å", "energy_meV_per_magnetic_atom": 0.1}, {"order": "spins opposed in none of the Tc–Tc pairs at 4.33 Å, all at 4.83 Å and half at 5.35 Å", "energy_meV_per_magnetic_atom": 0.2}]}, "ground_state": {"method": "r²SCAN", "program": "dft", "energy_above_hull_meV_per_atom": 22}, "notes_on_the_results": {"notes": ["By their coarse meshes of k-points, the list's energies can be several meV off.", "The magnetic order is undecided, since the lowest states are too close to rank with confidence. One of them has a net moment of 1.0 μB per formula unit, and the values are for another. Spins are parallel out to 4.33 Å, and opposed in all of the Tc–Tc pairs at 4.83 Å and in all at 5.35 Å. The spins form (001) layers 3.2 to 3.8 Å apart, two up and two down.", "This is the lowest state found from 13 collinear starts. The list's distances and energies, per Tc, are from rougher runs with fewer k-points, on the structure relaxed from parallel spins. With the full k-points, and relaxed only where that promised a gain, this state lies 0.5 meV per Tc below parallel spins. Relaxing this order promised next to no gain, so its structure is the one to which the parallel start relaxed. The gap depends on the order: in r²SCAN and on the same k-points, another state, with a net moment of 1.0 μB per formula unit, has a gap that is 0.16 eV narrower. The list leaves out further states, from +0.5 up.", "Without a U, the gap in r²SCAN of a compound with moments on an open d shell can be several times too narrow."]}}